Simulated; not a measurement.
{"formula": "CuScO2", "space_group": "P6_3/mmc", "property": "Seebeck coefficient against doping and temperature", "of": {"carriers": "electrons"}, "method": {"name": "Boltzmann equation at a constant relaxation time, on HSE06's bands with spin–orbit coupling, as our own script fitted them to its levels and r²SCAN's", "program": "The DFT code and BoltzTraP2 26.3.1", "known_error": "In our only tests with gaps over 1 eV in r²SCAN, on three oxides and TiCoSb, whose gaps reach 2.2 eV, it fell short of all 14 measured coefficients, typically by a third. Our checks add no k-points between the lines that a note describes, so a value can occasionally be off by several times what they show, above all where many bands cross near an edge, as in a supercell."}, "notes": ["Each mass is that of one parabolic band with as many electrons and the same conductivity or Seebeck coefficient.", "The values without an axis are for grains of all orientations side by side.", "While one sign of carrier conducts, the coefficient depends on how the relaxation time changes with energy, and not on its length. The second set of values has scattering in proportion to the density of states, which in doped crystals missed measurements by more, nearly always falling short, and sometimes had the wrong sign.", "Doping only moves the Fermi level in the static crystal's bands, which is crude at 10²¹ per cm³. Phonon drag and polarons are left out, and whether the crystal can be so doped or so heated isn't calculated.", "The remaining notes are on the crystal's structure and ground state.", "r²SCAN binds monovalent Cu in oxides too weakly against divalent Cu and the metal, by about 0.1 eV for each Cu atom in our test against measurement. So it makes Cu₂O unstable against CuO and Cu, though the real one is stable.", "r²SCAN puts Cu's and Ag's filled d levels too high, so such a compound's gap is typically 0.8 to 1.5 eV too narrow, and can close."], "caution": "Some of these results are doubtful; see the notes after them.", "structure": {"cell": {"a": 3.216, "c": 11.351}, "sites": [["Cu", "2c", "1/3", "2/3", 0.25], ["Sc", "2a", 0, 0, 0], ["O", "4f", "1/3", "2/3", 0.0895]], "relaxed_in": "r²SCAN", "starting_structure": "a measured one from the Crystallography Open Database"}, "values": {"net_doping_per_cm3": [1e+18, 1e+19, 1e+20, 1e+21], "seebeck_coefficient_microvolt_per_K": {"300 K": [-579, -382, -194, -71], "600 K": [-684, -486, -293, -132], "900 K": [-751, -552, -357, -180]}, "seebeck_coefficient_with_scattering_by_density_of_states_microvolt_per_K": {"300 K": [-525, -328, -143, null], "600 K": [-616, -418, -225, -74], "900 K": [-676, -477, -282, -113]}, "seebeck_coefficient_by_axis_microvolt_per_K": {"a": {"300 K": [-575, -378, -190, -66], "600 K": [-677, -479, -286, -126], "900 K": [-742, -544, -348, -172]}, "c": {"300 K": [-586, -389, -202, null], "600 K": [-697, -499, -306, null], "900 K": [null, null, null, null]}}, "conductivity_over_relaxation_time_1e18_per_ohm_m_s": {"300 K": [0.028, 0.28, 2.8, 23], "600 K": [0.025, 0.25, 2.5, 22], "900 K": [0.023, 0.23, 2.3, 21]}, "conductivity_over_relaxation_time_by_axis_1e18_per_ohm_m_s": {"a": {"300 K": [0.028, 0.28, 2.7, 21], "600 K": [0.024, 0.24, 2.3, 20], "900 K": [0.021, 0.21, 2.1, 19]}, "c": {"300 K": [0.029, 0.29, 2.9, null], "600 K": [0.028, 0.28, 2.8, null], "900 K": [null, null, null, null]}}, "fermi_level_above_the_conduction_band_bottom_eV": {"300 K": [-0.11, -0.05, 0.02, 0.16], "600 K": [-0.28, -0.16, -0.03, 0.14], "900 K": [-0.47, -0.29, -0.11, 0.11]}, "conductivity_mass_in_electron_masses": {"300 K": [0.99, 0.99, 1.0, 1.2], "600 K": [1.1, 1.1, 1.1, 1.3], "900 K": [1.2, 1.2, 1.2, 1.3]}, "seebeck_mass_in_electron_masses": {"300 K": [1.9, 1.9, 2.0, 2.4], "600 K": [2.2, 2.2, 2.2, 2.6], "900 K": [2.4, 2.4, 2.5, 2.7]}, "highest_power_factor_over_relaxation_time_1e10_W_per_m_K2_s": {"300 K": null, "600 K": 39, "900 K": 69}, "doping_at_that_power_factor_per_cm3": {"300 K": null, "600 K": 1e+21, "900 K": 1e+21}, "seebeck_coefficient_at_that_power_factor_microvolt_per_K": {"300 K": null, "600 K": -132, "900 K": -180}, "with_a_coefficient_of_at_least_100_microvolt_per_K": {"highest_power_factor_over_relaxation_time_1e10_W_per_m_K2_s": {"300 K": null}, "doping_at_that_power_factor_per_cm3": {"300 K": null}, "seebeck_coefficient_at_that_power_factor_microvolt_per_K": {"300 K": null}}, "gap_of_these_bands_eV": 3.65}, "ground_state": {"method": "r²SCAN", "program": "dft", "energy_above_hull_meV_per_atom": 12, "magnetic_order": "none"}, "notes_on_the_results": {"notes": ["The bands are r²SCAN's, corrected by a fit to HSE06's own levels at 47 k-points. Near the edges the fit misses a point that is left out of it by about 6 meV, on average.", "The bands have a gap of 3.65 eV, against a gap of 2.56 eV in r²SCAN with spin–orbit coupling.", "Within 0.3 eV of their bottom, the conduction bands have minima at M (3 valleys). Valleys with a barrier of under 15 meV between them count as one. Where two bands cross, the interpolation can make the crossing look like a valley.", "The sums count the calculated bands' states within 1.2 eV of the band edges, with BoltzTraP2's limit on the Fermi function's argument (fd._FD_XMAX) set to 60. For the second set, our script finds the mean squared velocity at each energy in bins of 0.005 meV, on up to eight randomly shifted k-meshes.", "BoltzTraP2 interpolated the bands from 315 k-points that symmetry leaves distinct, and misses further points near the edges by about 1 meV. The crystal's lattice planes lie up to 11.4 Å apart, so each k-point near a band edge was put on a line of 16 across the zone, at right angles to those planes. As a check, the sums were repeated with lines of half as many, and with a Fourier series that is smoother from one line to the next, each time with other random shifts. That changes the given tables of Seebeck coefficients and conductivities by 5% or less, with a coefficient's size taken as at least 86 μV/K and at most 500. Any that it changes by over 5%, or doesn't give, is null, as is an axis's coefficient wherever its conductivity is. So is any mass or power factor that rests on one, or itself changes by over 10%, or whose best doping isn't settled.", "The highest power factor is sought among the dopings of 10¹⁷ to 10²¹ per cm³ that give the coefficient the carriers' own sign, and leave the Fermi level within 0.5 eV of the gap. At 600 and 900 K it is still rising at one of those limits."]}, "run_times": {"this_property": ["r²SCAN+SOC single point with band energies, 5 runs (8 atoms, 98 k-points): from 7 s (bands at 39 k-points) to 20 s (bands at 57 k-points) on 16 vCPUs, summing to 53 s.", "r²SCAN+SOC single point with band energies (8 atoms, 98 k-points, bands at 10 k-points): 21 s on 4 vCPUs (Intel Xeon).", "Gaussian-process model of a hybrid's correction to the bands, 3 runs: 1 to 2 s each on 4 vCPUs (AMD EPYC), summing to 4 s.", "HSE06+SOC single point with band energies, 2 runs (8 atoms, 50 k-points, light settings): 49 s (bands at 21 k-points) and 60 s (bands at 16 k-points) on 16 vCPUs (AMD EPYC).", "BoltzTraP2, band interpolation and Boltzmann transport, 3 runs (8 atoms, 6 bands): from 14 s (175 irreducible k-points) to 21 s (315 irreducible k-points) on 4 vCPUs (AMD EPYC), summing to 54 s.", "BoltzTraP2, band interpolation and search for valleys (8 atoms, 6 bands, 140 irreducible k-points): 3 s on 4 vCPUs (AMD EPYC).", "Together these used 49 vCPU-minutes."]}}